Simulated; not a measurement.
{"formula": "KTl2Cl4", "space_group": "C2/m", "property": "effective masses", "method": {"name": "r²SCAN+rVV10 without spin–orbit coupling or phonons, as the bare bands' conductivity masses, averaged over each edge's carriers at 300 K", "program": "The DFT code and BoltzTraP2 26.3.1"}, "notes": ["A carrier's mass is the harmonic mean over directions.", "The distance to the next band is the least at one k-point, among the states within 0.1 eV of the edge.", "Spin–orbit coupling on its heavy atoms can change the masses markedly.", "Coordinates of k are in the reciprocal axes of the conventional cell.", "The remaining notes are on the crystal's structure and ground state.", "The gap of a halide in r²SCAN+rVV10 is typically 25 to 35% too narrow, by our tests."], "caution": "Some of these results are doubtful; see the notes after them.", "structure": {"cell": {"a": 12.322, "b": 9.885, "c": 9.467, "beta": 129.09}, "sites": [["K", "4i", 0.3649, 0, 0.5786], ["Tl", "2a", 0, 0, 0], ["Tl", "2c", 0, 0, 0.5], ["Tl", "4e", 0.25, 0.25, 0], ["Cl", "4i", 0.2602, 0, 0.7945], ["Cl", "4i", 0.3192, 0, 0.2341], ["Cl", "8j", 0.0631, 0.1769, 0.3531]], "relaxed_in": "r²SCAN+rVV10", "starting_structure": "a calculated one from the Alexandria database"}, "values": {"electron_mass_mₑ": 3.3, "electron_masses_by_direction_mₑ": {"at 11° from the normal to the bc plane": 1.8, "along b": 4.6, "at 11° from c": 7.1}, "electron_density_of_states_mass_mₑ": 3.2, "effective_density_of_conduction_states_at_300_K_per_cm3": 1.5e+20, "conduction_bottom_at": "Γ", "distance_to_the_next_conduction_band_eV": 1.27, "hole_mass_mₑ": 2.4, "hole_masses_by_direction_mₑ": {"along b": 1.2, "at 8° from the normal to the ab plane": 2.7, "at 8° from a": 45}, "hole_density_of_states_mass_mₑ": 3.8, "effective_density_of_valence_states_at_300_K_per_cm3": 1.8e+20, "valence_top_at": "zone-boundary point k = (0, 0, 0.5)", "distance_to_the_next_valence_band_eV": 0.22}, "ground_state": {"method": "r²SCAN+rVV10", "program": "dft", "energy_above_hull_meV_per_atom": 67, "magnetic_order": "none"}, "notes_on_the_results": {"on_the_method": {"known_error": "We have no test on bands as narrow as its electrons', whose masses depend strongly on the functional, and whose real carriers often hop as small polarons, while in our tests the holes' masses of nine semiconductors were 13% off HSE06's."}}, "run_times": {"this_property": ["r²SCAN+rVV10 single point with band energies, 5 runs (14 atoms, 24 k-points): from 8 s (bands at 44 k-points) to 33 s (bands at 320 k-points) on 16 vCPUs (Intel Xeon), summing to 1.9 min.", "BoltzTraP2, band interpolation and Boltzmann transport (14 atoms, 3 bands, 410 irreducible k-points): 4 s on 4 vCPUs (Intel Xeon).", "Together these used 30 vCPU-minutes."]}}